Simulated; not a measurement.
{"formula": "Tl2S", "space_group": "R3", "property": "the gap and the moments in HISS, a hybrid with two range separations", "method": {"name": "a middle-range hybrid, starting from the crystal as relaxed in r²SCAN+rVV10", "program": "dft", "run_in": "HISS", "in_general": "HISS has exact exchange only at middle range (Lucero et al., 2012). Spin–orbit coupling and zero-point motion are left out. Allowing for those, in our tests it usually beat HSE06 in main-group semiconductors above 1.5 eV (tetrahedral ones mostly within 0.3), copper and silver halides, and wide-gap ionic crystals, though there it stays too narrow. Narrower gaps were too wide, and transition-metal oxides' by up to 3 eV. The DFT code gives the levels and the moments, and our own scripts find the band edges among them.", "caveats": ["Spin–orbit coupling, which is left out, may narrow this gap. In our tests on 202 insulators with thallium, pooled over methods from PBE and r²SCAN to hybrids and G₀W₀, it took 0.15 eV off the gap in the median, and up to 1.0.", "The authors of HISS fitted its three parameters partly to the band gaps of a small set of solids, and this crystal may have been among them."]}, "notes": ["The DFT code calculated the crystal as relaxed in r²SCAN+rVV10, with no atom moved, in HISS, which has exact exchange only at middle range, on PBE: at most 36%, where two electrons are 0.8 Å apart, and none where they meet or are far apart."], "structure": {"cell": {"a": 12.185, "c": 18.175}, "sites": [["Tl", "9b", 0.0758, 0.8754, 0], ["Tl", "9b", 0.0918, 0.5611, 0.9788], ["Tl", "9b", 0.0926, 0.5666, 0.3093], ["Tl", "9b", 0.197, 0.4231, 0.8488], ["Tl", "9b", 0.202, 0.0775, 0.8268], ["Tl", "9b", 0.2041, 0.0809, 0.4933], ["S", "3a", 0, 0, 0.1147], ["S", "3a", 0, 0, 0.3818], ["S", "3a", 0, 0, 0.7142], ["S", "9b", 0.0021, 0.6601, 0.1021], ["S", "9b", 0.0074, 0.3413, 0.7239]], "relaxed_in": "r²SCAN+rVV10", "starting_structure": "a measured one from the Crystallography Open Database"}, "values": {"band_gap_by_HISS_in_eV": 1.44, "excess_of_the_least_direct_gap_over_the_band_gap_by_HISS_in_eV": 0.18}, "notes_on_the_results": {"notes": ["Band gap (HISS): 1.44 eV, indirect, from Γ to a point near k = (0.15, 0.26, 0.78). The least direct gap is 1.62 eV, at Γ. Spin–orbit coupling, which is left out, may narrow this gap. In our tests on 202 insulators with thallium, pooled over methods from PBE and r²SCAN to hybrids and G₀W₀, it took 0.15 eV off the gap in the median, and up to 1.0. r²SCAN+rVV10's own gap is 1.16 eV, and its least direct gap is 1.29 eV. Here k is in the reciprocal axes of the conventional cell."]}, "run_times": {"this_calculation": ["HISS single point with band energies (27 atoms, 3×3×3 k-mesh, bands at 4 k-points): 10 min on 32 vCPUs (Intel Xeon)."]}}